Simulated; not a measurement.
{"formula": "Nb2V3Al", "space_group": "P6_3/mmc", "property": "optical response and colour of a metal", "method": {"name": "r²SCAN", "program": "dft", "known_error": "In our tests on 21 metals, its reflectance near 633 nm missed the measured one by 4 percentage points in the median, but by 19 to 28 in copper, TiN and AuAl₂, and in an earlier test by 38 in VN."}, "notes": ["The spectrum is that of independent particles, without local fields or spin–orbit coupling. The free electrons' damping isn't calculated, but taken as 0.1 eV. The transitions between bands are smeared by 0.1 eV, and their lifetimes, which would smooth peaks and dips, are left out.", "A reflectance is a flat surface's at normal incidence, and the colour is that of its mirror reflection in daylight. They and ε are means over polarisations. The film is free-standing and has that mean ε, and the sunlight is AM1.5G. The sphere is far smaller than the wavelength, and a value for a range is a mean over photon energy.", "The lowest plasmon is taken as the first energy at which ε₁ rises through zero with an ε₂ under 2, or under 5 if that zero is sharp. The strongest peak of energy loss can lie far higher. Over 8 eV ε₁ often grazes zero, so the plasmon can be many eV wide, and another zero could have counted. Its energy hasn't been tested against measurement."], "structure": {"cell": {"a": 4.911, "c": 8.721}, "sites": [["Nb", "4f", "1/3", "2/3", 0.0615], ["V", "6h", 0.8288, 0.6576, 0.25], ["Al", "2a", 0, 0, 0]], "relaxed_in": "r²SCAN", "starting_structure": "a guess, made by putting other elements into another crystal's structure, and relaxing or resizing it with learned potentials"}, "values": {"unscreened_plasma_energy_of_free_electrons_eV": 3.78, "least_unscreened_plasma_energy_over_polarisations_eV": 3.7, "polarisation_of_plasmon_and_onset": "none, as they are those of the mean ε", "lowest_plasmon_eV": 19.51, "interband_onset_eV": null, "reflectance_percent": {"450 nm": 58, "550 nm": 58, "633 nm": 60, "650 nm": 60}, "permittivity_at_633_nm": {"ε1": -2.1, "ε2": 27}, "interband_ε2": {"0.5 eV": 93, "0.75 eV": 64, "1 eV": 54, "1.25 eV": 39, "1.5 eV": 31, "2 eV": 26, "3 eV": 19, "5 eV": 13}, "plasmonic_quality_−ε1/ε2_at_633_nm": 0.08, "colour_CIELAB": {"L*": 81, "a*": 1, "b*": 0, "C*": 1}, "sunlight_absorbed_by_an_opaque_piece_percent": 37, "daylight_through_a_10_nm_film_percent": 17, "width_of_hyperbolic_range_eV": 0.0, "absorption_of_a_small_sphere_in_water_um2_per_um3": {"400 to 700 nm": 12, "700 to 1350 nm": 4.0}, "mean_interband_ε2_from_800_to_2500_nm": 53}, "ground_state": {"method": "r²SCAN", "program": "dft", "energy_above_hull_meV_per_atom": 77, "magnetic_order": "none"}, "notes_on_the_results": {"notes": ["The free electrons' plasma energy is 3.78 eV (3.7 across c and 3.9 along c). The mean ε₁ first rises through zero at 8.96 eV, but with an ε₂ of 2.9 that is too damped to count as a plasmon. With such a loss a zero counts only if its width is under a fifth of its energy, and this one's width is 2.97 eV. The lowest zero that is sharp, or has little loss, is the plasmon at 19.51 eV.", "The mean ε₂ of the transitions between bands is already over 1 at 0.3 eV, the lowest energy that is looked at, so no onset is given. A clear window, in which it stays under 1 just above the plasmon, is looked for only where the plasmon lies under 5 eV.", "At 633 nm, by axis, ε is −3.8 + 28i across c and 1.4 + 25i along c. Depending on the polarisation, it reflects 61% across c and 57% along c, a contrast of 5 points by the unrounded values.", "The absorption of a small sphere of it in water has no strong, clear peak between 0.5 and 5 eV, but rises to 40 μm² per μm³ by 5 eV. The sphere's plasmon needs ε₁ near −3.5 and a small ε₂.", "From 1.63 eV to 2.14 eV, ε₁ is negative for one polarisation and positive for another, and that is the widest of several such stretches. But to count as hyperbolic it has to be larger in size than ε₂ in both, and no such range is 0.05 eV wide. Within that stretch it comes nearest at 1.76 eV, where ε is −3.8 + 32i across c and 2.1 + 26i along c."]}, "run_times": {"this_property": ["r²SCAN single point with independent-particle optics (12 atoms, 405 k-points, 177 bands, k·p interpolation between the k-points): 2.1 min on 4 vCPUs (AMD EPYC)."]}}